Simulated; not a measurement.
{"formula": "La8P3Te4Se", "space_group": "R-3m", "property": "optical response and colour of a metal", "method": {"name": "r²SCAN+rVV10", "program": "dft", "known_error": "In our tests on 21 metals, its reflectance near 633 nm missed the measured one by 4 percentage points in the median, but by 19 to 28 in copper, TiN and AuAl₂, and in an earlier test by 38 in VN."}, "notes": ["The spectrum is that of independent particles, without local fields or spin–orbit coupling. The free electrons' damping isn't calculated, but taken as 0.1 eV. The transitions between bands are smeared by 0.1 eV, and their lifetimes, which would smooth peaks and dips, are left out.", "A reflectance is a flat surface's at normal incidence, and the colour is that of its mirror reflection in daylight. They and ε are means over polarisations. The film is free-standing and has that mean ε, and the sunlight is AM1.5G. The sphere is far smaller than the wavelength, and a value for a range is a mean over photon energy. The dip is the lowest clear local minimum from 390 to 750 nm, and its place is only rough.", "r²SCAN+rVV10 misplaces the f levels of La, so the transitions from or to them are unreliable.", "The lowest plasmon is taken as the first energy at which ε₁ rises through zero with an ε₂ under 2, or under 5 if that zero is sharp. The strongest peak of energy loss can lie far higher."], "values": {"unscreened_plasma_energy_of_free_electrons_eV": 2.78, "least_unscreened_plasma_energy_over_polarisations_eV": 2.12, "polarisation_of_plasmon_and_onset": "across c", "lowest_plasmon_eV": 1.59, "interband_onset_eV": null, "width_of_clear_window_above_plasmon_eV": 0.0, "reflectance_percent": {"450 nm": 26, "550 nm": 23, "633 nm": 14, "650 nm": 13}, "permittivity_at_633_nm": {"ε1": 4.3, "ε2": 1.7}, "dip_in_reflectance": {"wavelength_nm": 720, "reflectance_percent": 10}, "interband_ε2": {"0.5 eV": 30, "0.75 eV": 12, "1 eV": 14, "1.25 eV": 5.1, "1.5 eV": 2.5, "2 eV": 1.6, "3 eV": 5.1, "5 eV": 8.8}, "colour_CIELAB": {"L*": 53, "a*": -8, "b*": -7, "C*": 11}, "sunlight_absorbed_by_an_opaque_piece_percent": 62, "daylight_through_a_10_nm_film_percent": 69, "width_of_hyperbolic_range_eV": 0.16, "absorption_of_a_small_sphere_in_water_um2_per_um3": {"400 to 700 nm": 8.4, "700 to 1350 nm": 20}, "mean_interband_ε2_from_800_to_2500_nm": 11}, "structure": {"cell": {"a": 8.736, "c": 22.228}, "sites": [["La", "6c", 0, 0, 0.2385], ["La", "18h", 0.1623, 0.8377, 0.0939], ["P", "9d", 0.5, 0, 0.5], ["Te", "3a", 0, 0, 0], ["Te", "9e", 0.5, 0, 0], ["Se", "3b", 0, 0, 0.5]], "relaxed_in": "r²SCAN+rVV10", "starting_structure": "a calculated one from the Alexandria database"}, "ground_state": {"method": "r²SCAN+rVV10", "program": "dft", "energy_above_hull_meV_per_atom": 0, "magnetic_order": "none"}, "notes_on_the_results": {"notes": ["The free electrons' plasma energy is 2.78 eV (3.1 across c and 2.1 along c). The plasmon is given for light polarised across c, where the crystal conducts best. With the transitions between bands, the lowest plasmon lies at 1.59 eV, where that polarisation's ε₁ rises through zero and ε₂, with the free electrons' part, is 1.5. By axis, the lowest plasmons are: 1.59 eV across c and none under 8 eV (a zero at 0.59 eV is too damped) along c.", "Up to 8 eV, the mean ε₂ of the transitions between bands has a local peak of 9.4 at 4.2 eV. For light polarised across c, the ε₂ of the transitions between bands is already over 1 at 0.3 eV, the lowest energy that is looked at, so no onset is given. It is over 1 at the plasmon, so no clear window, in which it would stay under 1, opens there.", "At 633 nm, depending on the polarisation, it reflects 13% across c and 16% along c, a contrast of 2 points by the unrounded values.", "Between 0.5 and 5 eV, a small sphere of it in water absorbs with its most prominent peak at 1.40 eV, where its cross-section for each volume is 51 μm² per μm³ and ε is −3.2 + 2.3i for the polarisation that absorbs most. The sphere's plasmon needs ε₁ near −3.5 and a small ε₂.", "From 0.64 eV to 0.80 eV the crystal is hyperbolic: ε₁ is negative for one polarisation and positive for another, and in both larger in size than ε₂. The loss matters least at 0.72 eV, where ε is −30 + 16i across c and 15 + 8.7i along c. Its lower end is set by the positive ε₁, and just beyond it ε is 4.8 + 5.5i along c. Its upper end is set by the positive ε₁, and just beyond it ε is 20 + 20i along c."]}, "run_times": {"this_property": ["r²SCAN+rVV10 single point with independent-particle optics (16 atoms, 5×5×5 k-mesh, 320 bands, k·p interpolation between the k-points): 76 s on 16 vCPUs (AMD EPYC)."]}}